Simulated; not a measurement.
{"title": "H₂O breaking the last Si–O back bond of (*O)SiF₃, with a second H₂O as the proton's relay, on α-quartz SiO₂(0001) with 9.7 geminal silanols per nm² (after 1 HF)", "sort": "cleavage of the last back bond", "process": "chemical etching, by neutral molecules or atoms in a vacuum, with no ions, light or solvent", "equation": "(*O)SiF₃ + H₂O(g) + H₂O(g) → *OH + H₂O(g) + SiF₃(OH)(g)", "notation": "A star marks an atom that is bound to the rest of the solid, a dot a dangling bond, and (g) one molecule or atom in the gas.", "surface": "α-quartz SiO₂(0001) with 9.7 geminal silanols per nm². On the reacting Si atom, F and F took the place of OH and OH. The surface had already been through (*O)₂SiF₂ + HF(g) → (*O)SiF₃ + *OH. Each earlier step gave the lowest such product that a search found, whatever its barrier.", "molecules": ["H₂O, water"], "series": [{"series": "A molecule breaks one of a surface atom's bonds (the proton's relay: H₂O; the surface: α-quartz SiO₂(0001) with 9.7 geminal silanols per nm²; the site: 1; the bond: to *O (a back bond); the atom's end groups: F₃; the atom's bonds to the solid: 1; the earlier steps: 1 × HF)", "what_changes": "the etchant", "here": "H₂O"}, {"series": "A molecule breaks one of a surface atom's bonds (the etchant: H₂O; the surface: α-quartz SiO₂(0001) with 9.7 geminal silanols per nm²; the site: 1; the bond: to *O (a back bond); the atom's end groups: F₃; the atom's bonds to the solid: 1; the earlier steps: 1 × HF)", "what_changes": "the proton's relay", "here": "H₂O"}, {"series": "A molecule breaks one of a surface atom's bonds (the etchant: H₂O; the proton's relay: H₂O; the surface: α-quartz SiO₂(0001) with 9.7 geminal silanols per nm²; the site: 1; the atom's end groups at first: F₂; the kind of bond: one to the solid; the earlier steps' gas: HF)", "what_changes": "the number of earlier steps on that atom", "here": "1, (*O)SiF₃, bond to *O (a back bond)"}], "method": {"slab": "The slab was cut from the bulk crystal, with five planes of Si. Its lowest layers are held at the bulk's places, and their cut bonds are capped with OH. Its top was annealed with the learned potential PET-MAD-S 1.6, and r²SCAN+rVV10 then chose among several forms. For this record DFT relaxed all but the 56 held atoms of the slab's 147 (Si₃₅H₂₇O₈₂F₃), in a periodic cell of 12.88 by 12.88 Å at 120° (1.44 nm²) that is 27.5 Å high. The cell's sides and the held atoms' places were set beforehand, with our DFT code, another plane-wave PAW code.", "dft": "Plane-wave PAW DFT in VASP 6.6.1, with a cutoff of 500 eV, the Γ point alone, Gaussian smearing of 0.01 eV and a dipole correction. Each gas is one molecule in a box, at the same cutoff. The PAW datasets are VASP's F_GW_new, H_GW, O_GW_new and Si, whose projectors are applied in real space on slabs. Structures were converged on r²SCAN+rVV10's own forces, to 0.03 eV/Å unless a doubt says otherwise, by our optimiser, in which a learned potential only chooses the next point. Each energy is then a single point from a fresh start, with its total moment held at a whole number. Where a closed shell on a slab had orbitals that polarise easily, or a narrow gap, a start with opposed moments was tried too, and a triplet if that won, if the gap was narrow or, in r²SCAN+rVV10, if one atom had filled and empty levels close together. A molecule with a small gap was tried at other total moments. Other methods began from r²SCAN+rVV10's moments, and on a slab kept an open shell's total. The lowest state is given, and that search can miss a lower one. The values in HSE06-D3(BJ), rev-vdW-DF2 and RPBE are such single points on r²SCAN+rVV10's structures, and not those methods' own minima or saddles. RPBE has no dispersion term, so can put a state that dispersion binds, as it does a large adsorbed molecule, far too high. Short launches in RPBE start each run, seed its spins, and print the charges of r²SCAN+rVV10's orbitals, which they then hold still. Their energies and forces, of which VASP can warn, aren't used. HSE06's exact exchange is on VASP's coarser grid (PRECFOCK = Fast), which by an estimate puts about 1% of such cases off by 0.02 to 0.05 eV, or over 10% of a small value.", "search": "Paths were searched with the potential PET-MAD (PET-MAD-S 1.6, learned from r²SCAN without spin), with D3(BJ) added. From 1 choice of reacting atoms it relaxed 336 poses with the bonds half made, tried to climb from 54 of them to saddles, and drove the bonds from 30 other starts, and found 60 paths, repeats included. 5 of the lowest paths were then tried in DFT. The record gives one that runs downhill from the gas if there is one, and otherwise the lowest, preferring those without side reactions. Each saddle has a negative curvature in DFT, and was followed down on both sides. A lower path, or another reaction altogether, may exist. Any barrier between the gas and the path's start wasn't searched for in DFT. Beside those counts, a second search from 40 new starts, with another learned potential, offered DFT two further paths. The path that is given came from it. The lowest product was also sought by a second search, from new starts. Adsorbed forms were then sought again, by 240 relaxations on PET-MAD, this time also keeping those in which a proton passes to a base. DFT relaxed 1 of the new forms.", "clusters": "A value “on a cluster” is the slab's in HSE06-D3(BJ), plus the named method's less HSE06-D3(BJ)'s on H11F3O4Si3, which is cut from each structure around the reacting atoms, with H on its 6 cut bonds. A gas is its own cluster. Those runs are PySCF's, all-electron and scalar-relativistic (X2C), with density fitting and no counterpoise correction. The functionals are in x2c-TZVPPall with added diffuse functions, and the VV10 and rVV10 terms are evaluated on densities that were converged without them. CCSD(T) is on restricted Hartree–Fock orbitals in x2c-TZVPPall, with a frozen core, and without the empty natural orbitals that MP2 and HSE06 hardly fill. MP2 adds those orbitals and the step to x2c-QZVPPall with diffuse functions, without extrapolating. Whatever the cluster leaves out, such as most of a molecule's binding by dispersion, stays the hybrid's. As a test of the cut, the change from r²SCAN+rVV10 to HSE06-D3(BJ) in the barrier differs by 0.07 eV between cluster and slab, or 9% of that value. In six steps of deposition, ωB97M-V's values on a cluster lay a mean 0.07 eV (6%) from its values on the whole slab in our DFT code, mostly binding more, and 0.19 eV (25%) for one adsorption.", "zero_point_terms": "They are harmonic, from the vibrations of 12 atoms at and around the reacting bonds, with all the others held. DFT's are from central differences of 0.03 Å, which soften the turning of an X–H, so that a free H₂'s or HF's reads up to about 200i cm⁻¹. "}, "known_errors": ["Where 17 saddles from the same search were set against experiments, mostly for small molecules on silicon and metals, r²SCAN+rVV10's energy from the gas was off by 0.38 eV on average (70% of their mean size), and too low in 16. Against seven measured activation energies of eliminations from silanes, halodisilanes and germanes in the gas, r²SCAN+rVV10 with zero-point terms was off by 0.18 eV on average (8%), and missed our mark on the changes between like reactions (0.28 eV off, or about 100% of their mean size). On those molecules ωB97M-V (7%) and CCSD(T) (5%) met our marks. The highest step of one atom's removal didn't predict the measured activation energies of eight whole etches of Si and SiO₂, and missed our mark. Three of those, all by halogens or their atoms, had a stage for which no path to a stable product was found, and the other five were off by 0.8 eV on average (about 80%). These checks, and any counts of repeated searches, are from calculations in our DFT code, another code. The quickest 26 of 28 steps that were searched afresh in both codes had the same sort of outcome, though in one a search found only a part of the path. Their r²SCAN+rVV10 barriers and other energies differed by a mean 0.018 eV (under 2%), and by at most 0.05 eV but for two reaction energies (0.13 and 0.28 eV), whose searches probably found different products. The other 2 weren't compared.", "In a random 44 steps with a whole barrier, a harder search from another seed moved that by a mean 0.04 eV (3%), and lowered no highest saddle by over 0.05 eV, but in two it found only a barrier 0.3 or 0.5 eV (5 or 48%) higher. Of eight with a partial or stray path, it lowered one by 1.05 eV (75% of those barriers' mean). Of 11 with no barrier, it gave a saddle in one. ", "Energies are electronic ones, extrapolated to no smearing, with no zero-point, thermal or entropy terms and no spin–orbit coupling. They hold for this slab and coverage, and the slab's size wasn't varied for this case.", "A lower adsorbed form may still lie nearby. ", "A surface that earlier steps prepared may not be in its lowest form. "], "reacting_bonds": {"mechanism_searched": "The reacting Si atom gains OH, and the O atom from which it parts gains H. The proton goes by way of a second H₂O, which takes it and gives up one of its own.", "site_and_mechanism": "by a relay", "bonds_to_form": ["Si85–O148", "O151–H149", "O78–H152"], "bonds_to_break": ["O148–H149", "O151–H152", "Si85–O78"]}, "outcome": "Three saddles were found on the path. The step's largest rise is from the path's end to the products apart.", "values": [{"quantity": "barrier", "definition": "The energy of saddle 3 less that of intermediate 4. It's the path's largest rise from a minimum to a later saddle. Each method takes its own largest such value, among the sound states that it calculated, so in CCSD(T) on a cluster, HSE06-D3(BJ), RPBE and ωB97M-V on a cluster it's from the adsorbed complex to saddle 3.", "eV": {"r²SCAN+rVV10": 0.8, "CCSD(T) on a cluster": 0.99, "HSE06-D3(BJ)": 0.92, "rev-vdW-DF2": 0.82, "RPBE": 1.3, "ωB97M-V on a cluster": 0.88}, "agreement": "The slab's 3 methods with dispersion span 0.12 eV, or 15% of r²SCAN+rVV10's value.", "zero_point_term_to_add_eV": {"r²SCAN+rVV10": -0.02}}, {"quantity": "saddle's energy from the gas", "definition": "The energy of saddle 3 less that of the reactants apart. It's negative where the saddle lies below the gas's level.", "eV": {"r²SCAN+rVV10": -0.5, "CCSD(T) on a cluster": -0.15, "HSE06-D3(BJ)": -0.24, "rev-vdW-DF2": -0.36, "RPBE": 0.76, "ωB97M-V on a cluster": -0.26}, "agreement": "The slab's 3 methods with dispersion agree on the sign, and span 0.26 eV, or 52% of r²SCAN+rVV10's value. RPBE, without dispersion, has the opposite sign to r²SCAN+rVV10.", "zero_point_term_to_add_eV": {"r²SCAN+rVV10": 0.22}}, {"quantity": "reverse barrier", "definition": "The energy of saddle 3 less that of the path's end. It's the largest such rise on the way back from the path's end.", "eV": {"r²SCAN+rVV10": 0.81, "CCSD(T) on a cluster": 0.94, "HSE06-D3(BJ)": 0.96, "rev-vdW-DF2": 0.9, "RPBE": 1.61, "ωB97M-V on a cluster": 0.87}, "agreement": "The slab's 3 methods with dispersion span 0.15 eV, or 19% of r²SCAN+rVV10's value.", "zero_point_term_to_add_eV": {"r²SCAN+rVV10": 0.02}}, {"quantity": "largest rise", "definition": "Each method's own largest rise from one state to a later one, between the reactants and the products, among the states that it calculated. In r²SCAN+rVV10 it's from the path's end to the products apart. In r²SCAN+rVV10 its surface after the step lies 0.41 eV above the lowest product found, so a better way to the gas may need up to that much less.", "eV": {"r²SCAN+rVV10": 1.87, "CCSD(T) on a cluster": 1.69, "HSE06-D3(BJ)": 1.71, "rev-vdW-DF2": 1.67, "RPBE": 1.3, "ωB97M-V on a cluster": 1.71}, "agreement": "The slab's 3 methods with dispersion span 0.20 eV, or 11% of r²SCAN+rVV10's value.", "zero_point_term_to_add_eV": {"r²SCAN+rVV10": -0.16}}, {"quantity": "adsorption energy", "definition": "The energy of the adsorbed complex less that of the reactants apart. It's negative where the gas binds, before it reacts. Only places near the reacting sites were searched.", "eV": {"r²SCAN+rVV10": -1.29, "CCSD(T) on a cluster": -1.14, "HSE06-D3(BJ)": -1.16, "rev-vdW-DF2": -1.16, "RPBE": -0.54, "ωB97M-V on a cluster": -1.15}, "agreement": "The slab's 3 methods with dispersion agree on the sign, and span 0.13 eV, or 10% of r²SCAN+rVV10's value. RPBE, without dispersion, has the same sign as r²SCAN+rVV10.", "zero_point_term_to_add_eV": {"r²SCAN+rVV10": 0.2}}, {"quantity": "reaction energy", "definition": "The energy of the products apart less that of the reactants apart. It's negative where the step releases energy. The surface after was relaxed from this path's end, and may not be in its lowest form.", "eV": {"r²SCAN+rVV10": 0.56, "CCSD(T) on a cluster": 0.55, "HSE06-D3(BJ)": 0.51, "rev-vdW-DF2": 0.41, "RPBE": -0.31, "ωB97M-V on a cluster": 0.56}, "agreement": "The slab's 3 methods with dispersion agree on the sign, and span 0.15 eV, or 27% of r²SCAN+rVV10's value. RPBE, without dispersion, has the opposite sign to r²SCAN+rVV10.", "zero_point_term_to_add_eV": {"r²SCAN+rVV10": 0.04}}, {"quantity": "reaction energy to the lowest product found", "definition": "The same equation's energy, to the lowest product of a separate search over sites and conformers, which a learned potential proposed and DFT relaxed. No path to that product was calculated. This case's series take this value. Its route or site: by a relay. In it O78 is bonded to H152 and Si66; H152 is bonded to O78.", "eV": {"r²SCAN+rVV10": 0.14, "HSE06-D3(BJ)": 0.07, "rev-vdW-DF2": -0.01, "RPBE": -0.72}, "agreement": "The slab's 3 methods with dispersion lie on both sides of zero, and span 0.15 eV, or 107% of r²SCAN+rVV10's value. RPBE, without dispersion, has the opposite sign to r²SCAN+rVV10."}, {"quantity": "reaction energy before anything leaves", "definition": "The energy of the path's end less that of the reactants apart.", "eV": {"r²SCAN+rVV10": -1.31, "CCSD(T) on a cluster": -1.09, "HSE06-D3(BJ)": -1.19, "rev-vdW-DF2": -1.26, "RPBE": -0.85, "ωB97M-V on a cluster": -1.14}, "agreement": "The slab's 3 methods with dispersion agree on the sign, and span 0.12 eV, or 9% of r²SCAN+rVV10's value. RPBE, without dispersion, has the same sign as r²SCAN+rVV10.", "zero_point_term_to_add_eV": {"r²SCAN+rVV10": 0.2}}, {"quantity": "desorption energy of what leaves", "definition": "The energy of the products apart less that of the path's end. It includes the surface's relaxation afterwards, and no barrier to it was searched for. In r²SCAN+rVV10 its surface after the step lies 0.41 eV above the lowest product found, so a better way to the gas may need up to that much less.", "eV": {"r²SCAN+rVV10": 1.87, "CCSD(T) on a cluster": 1.64, "HSE06-D3(BJ)": 1.71, "rev-vdW-DF2": 1.67, "RPBE": 0.55, "ωB97M-V on a cluster": 1.7}, "agreement": "The slab's 3 methods with dispersion agree on the sign, and span 0.20 eV, or 11% of r²SCAN+rVV10's value. RPBE, without dispersion, has the same sign as r²SCAN+rVV10.", "zero_point_term_to_add_eV": {"r²SCAN+rVV10": -0.16}}], "rate_constants": {"about": "log₁₀ of rates in s⁻¹ over one saddle at one site, by harmonic transition-state theory. Each takes its method's energies, and r²SCAN+rVV10's quantum vibrations of the atoms that the zero-point terms cover, with those under 50 cm⁻¹ raised to that. The spread is that of the methods with dispersion. It isn't the whole error, since tunnelling, other paths, anharmonic motion and the other atoms' entropy are left out. None is given where a barrier is too low for the theory, or from a molecule that the method binds by under 3kT. They haven't been checked against measurements, and aren't rates of growth or etching.", "tables": [{"of": "From intermediate 4 over saddle 3. The products lie above this saddle, so the whole step can be far slower. In CCSD(T) on a cluster and HSE06-D3(BJ) another of the path's rises is larger, so there the step can be slower than this.", "rates": [{"celsius": 25, "log10_per_second": {"r²SCAN+rVV10": -0.3, "CCSD(T) on a cluster": -0.2, "HSE06-D3(BJ)": -1.3, "rev-vdW-DF2": -0.6, "RPBE": null, "ωB97M-V on a cluster": -1.4}, "spread_in_decades": 1.2}, {"celsius": 250, "log10_per_second": {"r²SCAN+rVV10": 5.7, "CCSD(T) on a cluster": 5.7, "HSE06-D3(BJ)": 5.1, "rev-vdW-DF2": 5.5, "RPBE": null, "ωB97M-V on a cluster": 5.0}, "spread_in_decades": 0.7}, {"celsius": 600, "log10_per_second": {"r²SCAN+rVV10": 8.9, "CCSD(T) on a cluster": 8.9, "HSE06-D3(BJ)": 8.5, "rev-vdW-DF2": 8.8, "RPBE": null, "ωB97M-V on a cluster": 8.5}, "spread_in_decades": 0.4}]}, {"of": "Backwards from the path's end over saddle 3. The molecule can desorb instead, so this doesn't rank gases by how readily they react.", "rates": [{"celsius": 25, "log10_per_second": {"r²SCAN+rVV10": -2.9, "CCSD(T) on a cluster": -5.1, "HSE06-D3(BJ)": -5.4, "rev-vdW-DF2": -4.4, "RPBE": -16.4, "ωB97M-V on a cluster": -4.0}, "spread_in_decades": 2.5}, {"celsius": 250, "log10_per_second": {"r²SCAN+rVV10": 2.9, "CCSD(T) on a cluster": 1.6, "HSE06-D3(BJ)": 1.5, "rev-vdW-DF2": 2.0, "RPBE": -4.8, "ωB97M-V on a cluster": 2.3}, "spread_in_decades": 1.4}, {"celsius": 600, "log10_per_second": {"r²SCAN+rVV10": 6.0, "CCSD(T) on a cluster": 5.2, "HSE06-D3(BJ)": 5.1, "rev-vdW-DF2": 5.5, "RPBE": 1.4, "ωB97M-V on a cluster": 5.6}, "spread_in_decades": 0.9}]}]}, "notes": ["Where two minima follow each other on the path, the saddle between them wasn't located. They can differ in conformation or in bonding.", "The first search's path had its top at -0.26 eV from the reactants apart in r²SCAN+rVV10, and a saddle at which none of the step's bonds was clearly changing. So the search was repeated from another seed. This record gives the second path. The first's reaction energy is +0.62 eV."], "states": {"about": "All of these are r²SCAN+rVV10's, unless a key names another method. An atom's number is its place in the cell, and a bonded neighbour is any atom within about 1.3 times the sum of the covalent radii, which at a saddle can be a mere contact. Energies count from the surface before the step, with any arriving gas far away. An imaginary wavenumber is from DFT's curvature along a direction that the optimiser's model gave, so its size is roughly a lower limit. Stiff vibrations are the harmonic ones above 1300 cm⁻¹, of the atoms around the reacting bonds alone. A slab's gap and edges are those of the whole thin slab at its k-points, surface states and underside included, so they aren't the material's own. Where a molecule has no bound empty level, its LUMO is a state of its box. The dipole is the whole cell's, and is positive where its positive end is on top. Bader's charges are from VASP's smooth valence density, in basins that critic2 found, and in tests lay up to 0.23 e from those of our DFT code (about 6% of Si's, and 10% of H's). ", "in_order": [{"state": "the surface before the step", "is": "a minimum", "lengths_Å": {"Si85–O78": 1.58}, "bonded_neighbours_Å": {"O78": "Si85 1.58, Si66 1.62", "Si85": "F145 1.57, F146 1.58, F144 1.60, O78 1.58"}, "bader_charges_e": {"O78": -1.63, "Si85": 3.28}, "gap_eV": {"r²SCAN+rVV10": 6.26, "HSE06-D3(BJ)": 7.45}, "band_edges_from_the_vacuum_eV": {"r²SCAN+rVV10": {"highest_filled": -8.18, "lowest_empty": -1.93}, "HSE06-D3(BJ)": {"highest_filled": -9.12, "lowest_empty": -1.67}}, "dipole_e_Å": -0.07, "angles_deg": {"Si85–O78–Si66": 161}}, {"state": "the first arriving gas", "is": "a molecule of H₂O", "lengths_Å": {"O148–H149": 0.96}, "stiff_vibrations_per_cm": [1629, 3778, 3882], "bonded_neighbours_Å": {"O148": "H149 0.96, H150 0.96", "H149": "O148 0.96"}, "bader_charges_e": {"O148": -1.25, "H149": 0.62}, "homo_lumo_gap_eV": {"r²SCAN+rVV10": 7.19, "HSE06-D3(BJ)": 7.95}}, {"state": "the second arriving gas", "is": "a molecule of H₂O", "lengths_Å": {"O151–H152": 0.96}, "stiff_vibrations_per_cm": [1629, 3778, 3882], "bonded_neighbours_Å": {"O151": "H152 0.96, H153 0.96", "H152": "O151 0.96"}, "bader_charges_e": {"O151": -1.25, "H152": 0.62}, "homo_lumo_gap_eV": {"r²SCAN+rVV10": 7.19, "HSE06-D3(BJ)": 7.95}}, {"state": "the adsorbed complex", "is": "a minimum off the path, the lowest that was found with the gas whole, which may lie at another site", "energy_eV": -1.29, "lengths_Å": {"O151–H149": 6.21, "O148–H149": 0.97, "O151–H152": 0.98, "O151–H128": 1.61, "O148–H127": 1.79}, "stiff_vibrations_per_cm": [1645, 1660, 3522, 3613, 3801, 3845], "bonded_neighbours_Å": {"H127": "O121 0.98", "H128": "O122 1.00", "O148": "H150 0.96, H149 0.97", "H149": "O148 0.97", "O151": "H153 0.96, H152 0.98", "H152": "O151 0.98"}, "bader_charges_e": {"H127": 0.69, "H128": 0.69, "O148": -1.32, "H149": 0.69, "O151": -1.3, "H152": 0.67, "sum over the atoms from the gas": 0.05}, "gap_eV": {"r²SCAN+rVV10": 6.34, "HSE06-D3(BJ)": 7.51}, "dipole_e_Å": 0.24}, {"state": "the path's start", "is": "a minimum", "energy_eV": -1.04, "lengths_Å": {"Si85–O148": 3.98, "O151–H149": 1.76, "O78–H152": 4.33, "O148–H149": 0.98, "O151–H152": 0.96, "Si85–O78": 1.59}}, {"state": "saddle 1", "is": "a saddle", "energy_eV": -0.58, "lengths_Å": {"Si85–O148": 2.05, "O151–H149": 1.52, "O78–H152": 3.84, "O148–H149": 1.03, "O151–H152": 0.96, "Si85–O78": 1.64}, "angles_deg": {"H149–O148–Si85": 111, "O78–Si85–O148": 85, "O148–H149–O151": 178, "H152–O151–H149": 112, "O151–H152–O78": 77, "Si85–O78–H152": 77}, "stiff_vibrations_per_cm": [1617, 1668, 2602, 3471, 3743, 3801], "bonded_neighbours_Å": {"O78": "Si66 1.62, Si85 1.64", "Si85": "F145 1.60, F146 1.61, F144 1.63, O78 1.64, O148 2.05", "O148": "H150 0.97, H149 1.03, Si85 2.05", "H149": "O148 1.03", "O151": "H152 0.96, H153 0.98", "H152": "O151 0.96"}, "bader_charges_e": {"O78": -1.62, "Si85": 3.28, "O148": -1.35, "H149": 0.7, "O151": -1.29, "H152": 0.66}, "gap_eV": {"r²SCAN+rVV10": 6.24, "HSE06-D3(BJ)": 7.38}, "dipole_e_Å": 0.28}, {"state": "intermediate 1", "is": "a minimum", "energy_eV": -0.7, "lengths_Å": {"Si85–O148": 1.91, "O151–H149": 1.43, "O78–H152": 3.54, "O148–H149": 1.07, "O151–H152": 0.97, "Si85–O78": 1.68}, "other_bonds_since_the_reactants": "O77–Si85 formed"}, {"state": "intermediate 2", "is": "a minimum", "energy_eV": -0.95, "lengths_Å": {"Si85–O148": 1.83, "O151–H149": 1.31, "O78–H152": 3.41, "O148–H149": 1.13, "O151–H152": 0.97, "Si85–O78": 1.68}, "other_bonds_since_the_reactants": "O77–Si85 formed"}, {"state": "saddle 2", "is": "a saddle", "energy_eV": -0.95, "lengths_Å": {"Si85–O148": 1.8, "O151–H149": 1.16, "O78–H152": 3.25, "O148–H149": 1.27, "O151–H152": 0.97, "Si85–O78": 1.69}, "angles_deg": {"H149–O148–Si85": 109, "O78–Si85–O148": 90, "O148–H149–O151": 174, "H152–O151–H149": 105, "O151–H152–O78": 85, "Si85–O78–H152": 76}, "stiff_vibrations_per_cm": [1467, 1647, 1691, 2930, 3727, 3732], "bonded_neighbours_Å": {"O78": "Si66 1.59, Si85 1.69", "Si85": "F145 1.64, F146 1.68, F144 1.69, O78 1.69, O148 1.80, O77 2.03", "O148": "H150 0.97, Si85 1.80", "H149": "O151 1.16", "O151": "H152 0.97, H153 1.01, H149 1.16", "H152": "O151 0.97"}, "bader_charges_e": {"O78": -1.62, "Si85": 3.3, "O148": -1.37, "H149": 0.68, "O151": -1.31, "H152": 0.69}, "gap_eV": {"r²SCAN+rVV10": 6.41, "HSE06-D3(BJ)": 7.58}, "dipole_e_Å": 0.14, "other_bonds_since_the_reactants": "O77–Si85 formed"}, {"state": "intermediate 3", "is": "a minimum", "energy_eV": -0.95, "lengths_Å": {"Si85–O148": 1.77, "O151–H149": 1.05, "O78–H152": 3.05, "O148–H149": 1.49, "O151–H152": 0.98, "Si85–O78": 1.7}, "other_bonds_since_the_reactants": "O77–Si85 formed"}, {"state": "intermediate 4", "is": "a minimum", "energy_eV": -1.31, "lengths_Å": {"Si85–O148": 1.73, "O151–H149": 1.04, "O78–H152": 2.99, "O148–H149": 2.83, "O151–H152": 0.99, "Si85–O78": 1.68}, "stiff_vibrations_per_cm": [1329, 1700, 1758, 2289, 2581, 3318, 3672], "bonded_neighbours_Å": {"O78": "Si66 1.60, Si85 1.68", "Si85": "F144 1.65, F146 1.66, F145 1.67, O78 1.68, O148 1.73", "O148": "H150 0.97, Si85 1.73", "H149": "O151 1.04", "O151": "H152 0.99, H153 1.04, H149 1.04", "H152": "O151 0.99"}, "bader_charges_e": {"O78": -1.62, "Si85": 3.29, "O148": -1.44, "H149": 0.7, "O151": -1.34, "H152": 0.72}, "gap_eV": {"r²SCAN+rVV10": 6.43, "HSE06-D3(BJ)": 7.62}, "dipole_e_Å": 0.02}, {"state": "saddle 3", "is": "a saddle", "energy_eV": -0.5, "lengths_Å": {"Si85–O148": 1.63, "O151–H149": 0.97, "O78–H152": 1.03, "O148–H149": 2.76, "O151–H152": 1.54, "Si85–O78": 2.27}, "angles_deg": {"H149–O148–Si85": 102, "O78–Si85–O148": 82, "O148–H149–O151": 97, "H152–O151–H149": 97, "O151–H152–O78": 168, "Si85–O78–H152": 92}, "stiff_vibrations_per_cm": [1429, 1695, 2520, 3455, 3572, 3573], "bonded_neighbours_Å": {"O78": "H152 1.03, Si66 1.65, Si85 2.27", "Si85": "F145 1.58, F144 1.59, F146 1.63, O148 1.63, O78 2.27", "O148": "H150 0.98, Si85 1.63", "H149": "O151 0.97", "O151": "H149 0.97, H153 0.98", "H152": "O78 1.03"}, "bader_charges_e": {"O78": -1.5, "Si85": 3.27, "O148": -1.47, "H149": 0.68, "O151": -1.33, "H152": 0.67}, "gap_eV": {"r²SCAN+rVV10": 6.22, "HSE06-D3(BJ)": 7.44}, "dipole_e_Å": -0.09}, {"state": "the path's end", "is": "a minimum", "energy_eV": -1.31, "lengths_Å": {"Si85–O148": 1.6, "O151–H149": 0.98, "O78–H152": 0.99, "O148–H149": 2.91, "O151–H152": 1.67, "Si85–O78": 3.77}, "stiff_vibrations_per_cm": [1632, 3182, 3207, 3511, 3789], "bonded_neighbours_Å": {"O78": "H152 0.99, Si66 1.63", "Si85": "F144 1.57, F146 1.58, F145 1.59, O148 1.60", "O148": "H150 0.99, Si85 1.60", "H149": "O151 0.98", "O151": "H153 0.96, H149 0.98", "H152": "O78 0.99"}, "bader_charges_e": {"O78": -1.5, "Si85": 3.27, "O148": -1.52, "H149": 0.68, "O151": -1.32, "H152": 0.69}, "gap_eV": {"r²SCAN+rVV10": 6.32, "HSE06-D3(BJ)": 7.5}, "dipole_e_Å": 0.11}, {"state": "the surface after the step", "is": "a minimum", "lengths_Å": {"O78–H152": 0.97}, "stiff_vibrations_per_cm": [3690], "bonded_neighbours_Å": {"O78": "H152 0.97, Si66 1.66", "H152": "O78 0.97"}, "bader_charges_e": {"O78": -1.46, "H152": 0.67}, "gap_eV": {"r²SCAN+rVV10": 6.21, "HSE06-D3(BJ)": 7.35}, "band_edges_from_the_vacuum_eV": {"r²SCAN+rVV10": {"highest_filled": -7.91, "lowest_empty": -1.7}, "HSE06-D3(BJ)": {"highest_filled": -8.85, "lowest_empty": -1.51}}, "dipole_e_Å": 0.16}, {"state": "the first leaving gas", "is": "a molecule of H₂O", "lengths_Å": {"O151–H149": 0.96}, "stiff_vibrations_per_cm": [1637, 3783, 3886], "bonded_neighbours_Å": {"H149": "O151 0.96", "O151": "H149 0.96, H153 0.96"}, "bader_charges_e": {"H149": 0.61, "O151": -1.24}, "homo_lumo_gap_eV": {"r²SCAN+rVV10": 7.19, "HSE06-D3(BJ)": 7.96}}, {"state": "the second leaving gas", "is": "a molecule of SiHOF₃", "lengths_Å": {"Si85–O148": 1.6}, "stiff_vibrations_per_cm": [3878], "bonded_neighbours_Å": {"Si85": "F144 1.56, F145 1.57, F146 1.57, O148 1.60", "O148": "H150 0.96, Si85 1.60"}, "bader_charges_e": {"Si85": 3.28, "O148": -1.46}, "homo_lumo_gap_eV": {"r²SCAN+rVV10": 8.55, "HSE06-D3(BJ)": 9.34}}]}, "structures": {"about": "Positions in Å of the reacting groups and the atoms that hold them, with the vacuum along +z. The minima and saddles are r²SCAN+rVV10's. The slab is periodic in its plane, so two bonded atoms may be printed a cell apart.", "the path's start": "Si66 4.14 0.94 12.49; O77 1.26 -0.78 13.04; O78 3.78 -0.01 13.75; Si85 2.96 -0.87 14.80; F144 3.94 -0.97 16.07; F145 2.78 -2.38 14.43; F146 1.70 -0.21 15.49; O148 1.85 1.96 17.37; H149 2.79 1.82 17.64; H150 1.46 1.08 17.32; O151 4.55 1.81 17.76; H152 5.01 0.96 17.78; H153 4.96 2.31 17.04", "saddle 1": "Si66 4.11 0.86 12.59; O77 1.23 -0.71 13.10; O78 3.67 0.05 13.92; Si85 2.91 -1.03 14.89; F144 4.01 -1.35 16.06; F145 3.10 -2.36 14.03; F146 1.53 -1.48 15.59; O148 2.45 0.60 16.05; H149 3.28 0.92 16.56; H150 1.81 0.27 16.69; O151 4.51 1.45 17.29; H152 5.20 0.78 17.37; H153 4.91 2.18 16.77", "saddle 2": "Si66 4.12 0.88 12.58; O77 1.18 -0.86 13.39; O78 3.62 -0.03 13.79; Si85 2.68 -1.05 14.75; F144 3.89 -1.22 15.91; F145 3.05 -2.41 13.92; F146 1.60 -1.94 15.68; O148 1.99 0.39 15.57; H149 2.93 1.01 16.16; H150 1.34 0.08 16.23; O151 3.82 1.47 16.73; H152 4.46 0.75 16.83; H153 4.29 2.23 16.24", "saddle 3": "Si66 4.19 1.00 12.67; O77 1.31 -0.77 12.79; O78 3.78 0.24 14.08; Si85 2.61 -1.25 15.32; F144 3.88 -1.11 16.27; F145 3.04 -2.21 14.14; F146 1.80 -2.38 16.17; O148 1.53 -0.04 15.38; H149 3.11 2.11 16.09; H150 0.61 -0.32 15.56; O151 3.93 1.61 16.24; H152 3.94 0.85 14.90; H153 4.61 2.32 16.24", "the path's end": "Si66 4.19 0.98 12.51; O77 1.33 -0.81 12.97; O78 3.82 -0.11 13.68; Si85 1.73 -1.13 16.64; F144 2.23 -0.69 18.06; F145 2.99 -1.74 15.88; F146 0.77 -2.37 16.85; O148 0.99 0.04 15.86; H149 3.30 1.83 15.85; H150 0.10 -0.17 15.47; O151 3.76 1.00 16.09; H152 3.79 0.27 14.59; H153 4.55 1.30 16.56"}, "run_times": ["search for the lowest product with the learned potential PET-MAD and D3(BJ), 3 runs (147 to 153 atoms): 521 to 991 s each on 16 vCPUs (AMD EPYC, Intel Xeon).", "relaxations with the learned potential PET-MAD and D3(BJ) (147 atoms): 961 s on 8 vCPUs (AMD EPYC).", "search for the step's paths with the learned potential PET-MAD and D3(BJ), 2 runs (153 atoms): 13,166 to 23,502 s each on 16 vCPUs (AMD EPYC).", "starts for a second search with the learned potential PET-MAD and D3(BJ), 2 runs (153 atoms): 493 to 971 s each on 8 vCPUs (AMD EPYC, Intel Xeon).", "searches for saddles and their ends with a learned potential, and not DFT, 2 runs (153 atoms): 232 to 260 s each on one shared H100.", "single points on a second search's paths with the learned potential PET-MAD and D3(BJ), 2 runs (153 atoms): 194 to 354 s each on 4 vCPUs (AMD EPYC, Intel Xeon).", "first guesses at the step's saddles with the learned potential PET-MAD and D3(BJ) (150 atoms): 614 s on 16 vCPUs (AMD EPYC).", "relaxations with a learned potential, and not DFT (144 atoms): 35 s on one shared H100.", "checks of the proposed structures with the learned potential PET-MAD and D3(BJ) (150 atoms): 44 s on 8 vCPUs (Intel Xeon).", "search for adsorbed complexes with the learned potential PET-MAD and D3(BJ), 2 runs (153 atoms): 988 to 1,025 s each on 16 vCPUs (Intel Xeon).", "single points of a molecule or a capped cluster in HSE06-D3(BJ), ωB97M-V, r²SCAN+rVV10, in a triple-zeta basis, in PySCF, 11 runs (3 to 21 atoms): 9 to 211 s each on 8 vCPUs (AMD EPYC, Intel Xeon).", "CCSD(T) of a molecule or a capped cluster in a triple-zeta basis, with MP2 in a quadruple-zeta one, in PySCF, 7 runs (15 to 21 atoms): 386 to 1,939 s each on 16 vCPUs (AMD EPYC, Intel Xeon).", "CCSD(T) of a molecule or a capped cluster in a triple-zeta basis, with MP2 in a quadruple-zeta one, in PySCF, 4 runs (3 to 12 atoms): 6 to 44 s each on 8 vCPUs (AMD EPYC)."]}